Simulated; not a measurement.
{"formula": "InSiSe3", "space_group": "P-31m", "property": "point defect", "of": {"defect": "As on Se's site"}, "method": {"name": "HSE06 supercell at one k-point, with the atoms held where r²SCAN+rVV10 left them after a search in PBEsol, and corrected for its size", "program": "VASP 6.6.1, with our DFT code for the band gap and the permittivities, and pydefect 0.10.1 for the correction", "known_error": "Only two deep acceptors' levels were checked, which were 0.06 and 0.13 eV deeper than measured; it binds localised holes less deeply than our study in r²SCAN, by up to 2 eV in the widest gaps."}, "notes": ["Charges from +3 to −1 were calculated, in a supercell of 60 atoms whose images lie 11.3 Å apart. There, at one mean-value k-point, away from Γ, VASP relaxed 13 defect structures with PBEsol, and then, with r²SCAN+rVV10, the best at each charge that the defect held. A relaxation stops, often at its first step in the second functional, once it is predicted to gain under 4 meV more in the first or 8 meV in the second, and that gain is counted. One that runs out of steps may have up to 50 meV left. The size correction (after Kumagai and Oba) uses a static permittivity of 6.4 to 16.7 by axis.", "VASP then ran HSE06 on six of the defect's structures and on the perfect cell, with the atoms held. Those are the states that were stable in r²SCAN or might become so, and the hybrid hasn't tested any other charge. The valence-band top is the perfect cell's highest level, moved by r²SCAN's step from its k-point to the true top, and the gap of 1.6 eV is HSE06's by our DFT code.", "Only the nearest neighbours are listed, so longer bonds may be left out.", "The remaining notes are on the crystal's structure and ground state.", "The gap in r²SCAN+rVV10 is typically 20 to 30% too narrow, by our tests."], "caution": "Some of these results are doubtful; see the notes after them.", "structure": {"cell": {"a": 6.519, "c": 6.788}, "sites": [["In", "2c", "1/3", "2/3", 0], ["Si", "2e", 0, 0, 0.1677], ["Se", "6k", 0.3362, 0, 0.2608]], "relaxed_in": "r²SCAN+rVV10", "starting_structure": "a calculated one, made by putting other elements into a structure from the Materials Project or the Crystallography Open Database and relaxing it with the learned potential PET-OMat"}, "values": {"host_band_gap_eV": 1.64, "stable_charges": [3, 1, -1], "transition_levels": [{"charges": "+3/+1", "above_valence_band_eV": 0.69, "below_conduction_band_eV": 0.94}, {"charges": "+1/-1", "above_valence_band_eV": 0.86, "below_conduction_band_eV": 0.77}]}, "ground_state": {"method": "r²SCAN+rVV10", "program": "our DFT code", "energy_above_hull_meV_per_atom": 0, "magnetic_order": "none"}, "notes_on_the_results": {"notes": ["As the Fermi level rises through the gap, the defect's charge goes from +3 to +1, then −1. (+3/+1) lies 0.69 eV above the valence-band top and 0.94 eV below the conduction-band bottom. It takes more than one electron at once (negative U), and there the charge +2 lies 0.24 eV higher. (+1/−1) lies 0.86 eV above the valence-band top and 0.77 eV below the conduction-band bottom. It takes more than one electron at once (negative U), and there the charge 0 lies 0.12 eV higher.", "Counting from the valence-band top, the study from r²SCAN+rVV10's energies, in the same gap, has (+3/+1) at 0.59 eV; (+1/0) unsettled at 0.73 eV; (0/−1) at 0.81 eV. That study's energy at a charge of 0 isn't plain r²SCAN's, whose self-interaction tends to spread a carrier. The trapped hole's energy is taken from its orbital, as calculated in the same structure without that carrier.", "At a charge of −1, it has 1 Si at 2.31 Å and 2 In at 2.68 Å, where Se had 1 Si at 2.28 Å and 2 In at 2.80 Å. At a charge of +1, it has 1 Si at 2.38 Å, 1 Se at 2.51 Å and 1 In at 2.86 Å, where Se had 1 Si at 2.28 Å and 1 In at 2.80 Å, and lies 0.7 Å off the site, and one Se atom has moved 0.7 Å towards the defect's site. At a charge of +3, it has 2 Se at 2.47 Å and 1 Si at 2.49 Å, where Se had 1 Si at 2.28 Å, and lies 1.3 Å off the site.", "With self-interaction taken out, the study in r²SCAN traps a hole 0.81 eV from the valence-band top, at a charge of 0. Methods can differ by half an eV or more on such a carrier, even on one structure."]}, "run_times": {"this_property": ["Our DFT code, r²SCAN single point, 2 runs (10 atoms): 7 s (4×4×4 k-mesh) and 15 s (192 k-points) on 4 vCPUs (Intel Xeon).", "Our DFT code, r²SCAN single point with band energies, 4 runs (10 atoms): from 7 s (4×4×4 k-mesh, bands at 15 k-points) to 13 s (4×4×4 k-mesh, bands at 55 k-points) on 4 vCPUs, summing to 40 s.", "Our DFT code, HSE06 single point with band energies (10 atoms, 4×4×4 k-mesh, bands at 3 k-points): 64 s on 16 vCPUs (AMD EPYC).", "Our DFT code, r²SCAN DFPT Γ-point phonons, permittivity and Born charges with their ground state (10 atoms, 4×4×4 k-mesh, 6×6×6 k-mesh for the density and further k-points of its own for the field's response): 80 s on 16 vCPUs (AMD EPYC).", "pydefect, finite-size charge corrections, 35 runs: 2 to 4 s each on 4 vCPUs (AMD EPYC), summing to 1.9 min.", "Its runs, timed or not, include those on the perfect crystal, and the semilocal search for the defect's structures."]}}